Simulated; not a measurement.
{"formula": "Ag2BiSbSe4", "space_group": "Imma", "property": "point defect", "of": {"defect": "Ag on Bi's site"}, "method": {"name": "r²SCAN supercell at one k-point, searched from several starting structures in PBEsol, corrected for its size, and set against HSE06's band edges", "program": "VASP 6.6.1, with our DFT code for the band edges and the permittivity, and pydefect 0.10.1 for the correction"}, "notes": ["Charges from 0 to −4 were calculated, in a supercell of 64 atoms whose images lie 11.6 Å apart. There, at one mean-value k-point, away from Γ, VASP relaxed 17 defect structures with PBEsol, and then, with r²SCAN, the best at each charge that the defect held. A relaxation stops, often at its first step in the second functional, once it is predicted to gain under 4 meV more in the first or 8 meV in the second, and that gain is counted. One that runs out of steps may have up to 50 meV left. The size correction (after Kumagai and Oba) uses a static permittivity of 80 to over 200 by axis.", "Each charge's spin was chosen at a k-point that splits degenerate levels, and in PBEsol unless another came close there, so a higher one may be the true one. Only the nearest neighbours are listed, so longer bonds may be left out.", "The remaining notes are on the crystal's structure and ground state.", "r²SCAN puts Cu's and Ag's filled d levels too high, so such a compound's gap is typically 0.6 to 1.1 eV too narrow, and can close."], "caution": "Some of these results are doubtful; see the notes after them.", "values": {"host_band_gap_eV": 0.66, "stable_charges": [0, -1, -2], "further_charges_may_be_stable": true, "transition_levels": [{"charges": "0/-1", "above_valence_band_eV": 0.0, "below_conduction_band_eV": 0.66, "kind": "shallow acceptor"}, {"charges": "-1/-2", "above_valence_band_eV": 0.0, "below_conduction_band_eV": 0.66, "kind": "shallow acceptor"}], "formation_energy_with_fermi_level_at_valence_band_top_eV": {"0": 0.11, "-1": 0.11, "-2": 0.11}, "formation_energy_with_fermi_level_in_mid_gap_eV": -0.55, "growth_for_these_energies": {"favours_the_defect": "most", "chemical_potentials_from_elements_at_0_K_eV": {"Ag": -0.18, "Bi": -1.02}, "in_equilibrium_with": ["the phases into which the crystal would decompose, in its place", "solid AgBiSe₂ from the Materials Project", "solid AgSbSe₂ (structure by analogy)", "solid AgSe₂ (structure by analogy)", "solid Ag₅SbSe₄ (structure by analogy)"]}, "opposite_growth": {"chemical_potentials_from_elements_at_0_K_eV": {"Ag": 0.0, "Bi": -0.45}, "in_equilibrium_with": ["the phases into which the crystal would decompose, in its place", "elemental Ag", "solid AgBiSe₂ from the Materials Project", "solid Bi₂Se₃ from the Materials Project"], "adds_to_formation_energy_eV": 0.4}}, "structure": {"cell": {"a": 8.181, "b": 8.224, "c": 11.604}, "sites": [["Ag", "4a", 0, 0, 0], ["Ag", "4c", 0.25, 0.25, 0.25], ["Bi", "4b", 0, 0, 0.5], ["Sb", "4d", 0.25, 0.25, 0.75], ["Se", "8h", 0, 0.0015, 0.246], ["Se", "8i", 0.2419, 0.25, 0.0007]], "relaxed_in": "r²SCAN", "starting_structure": "a calculated one from the Alexandria database"}, "ground_state": {"method": "r²SCAN", "program": "our DFT code", "energy_above_hull_meV_per_atom": 18, "magnetic_order": "none"}, "notes_on_the_results": {"notes": ["Aligned by the mean electrostatic potential, HSE06's valence-band top lies 0.22 eV below r²SCAN's, and its conduction-band bottom 0.07 eV above r²SCAN's, whose gap is 0.37 eV with the supercell's settings. These values leave out spin–orbit coupling, which narrows the ground state's gap by 0.08 eV. Unless it is said below, a deep level stays put while those edges move, so its depth changes by that edge's shift.", "The level (0/−1) is shallow: no deeper state of its hole was found by a search that began in PBEsol, and a hydrogen-like model with a calculated band mass of 0.31 free-electron masses binds it by under 0.01 eV. The level (−1/−2) is shallow: no deeper state of its hole was found by a search that began in PBEsol, and a hydrogen-like model with a calculated band mass of 0.31 free-electron masses binds it by under 0.01 eV.", "At a charge of −2, it has 6 Se at 2.75 to 3.02 Å, where Bi had 6 Se at 2.95 Å.", "These energies put the crystal 18 meV per atom above its competing phases of other formulas, which is within the functional's error, so it is taken as level with them, which narrows the chemical potentials' range or fixes them.", "Where Ag has a partly filled d or f shell, its levels are less sure, since r²SCAN misplaces such a shell. No run was made at a positive charge, since the search stops where PBEsol shows no level of the defect's own for more holes, so such a state isn't ruled out.", "These further numbers aren't settled. A state at a charge of −1 isn't counted, since some of the charge is in a band. If it is counted, then by r²SCAN's own states, at −1 and −2, (−1/−2) lies 0.28 eV inside the valence band. A carrier in a wide orbital is counted from its band edge there, and moves with it from r²SCAN to HSE06. The energy of so spread a hole depends on the cell. At its one k-point, the perfect crystal's highest filled level lies 0.34 eV below the valence-band top.", "With the Fermi level less than 0.60 eV below the conduction-band bottom its energy is below zero, so it would form until it had pushed the Fermi level back."], "on_the_method": {"known_error": "This sort of defect wasn't checked systematically, but donors' levels deeper than 0.1 eV were 0.4 eV from measured ones on average, and anion vacancies' 0.6 eV; formation energies were 0.5 eV off for Schottky and Frenkel pairs, nearly all in halides, and a like calculation of neutral oxygen vacancies was 0.8 eV off."}}, "run_times": {"this_property": ["Our DFT code, HSE06 single point with band energies (16 atoms, 48 k-points, bands at 9 k-points): 6.2 min on 16 vCPUs (Intel Xeon).", "Our DFT code, HSE06 single point (16 atoms, 48 k-points): 3.6 min on 16 vCPUs (Intel Xeon).", "Our DFT code, r²SCAN single point with band energies (16 atoms, 48 k-points, bands at 4 k-points): 32 s on 4 vCPUs (Intel Xeon).", "Our DFT code, r²SCAN DFPT Γ-point phonons, permittivity and Born charges with their ground state (16 atoms, 72 k-points, 7×7×7 k-mesh for the density and further k-points of its own for the field's response): 9.0 min on 16 vCPUs (Intel Xeon).", "Our DFT code, r²SCAN DFPT Γ-point phonons with their ground state (16 atoms, 6×6×6 k-mesh): 6.0 min on 16 vCPUs (Intel Xeon).", "pydefect, finite-size charge corrections, 16 runs: 2 to 3 s each on 4 vCPUs (AMD EPYC), summing to 42 s.", "Its runs, timed or not, include those on the perfect crystal, and any on an element, but not those behind its hull of competing phases."]}}